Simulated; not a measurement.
{"formula": "Ta4AlC3", "space_group": "P6_3/mmc", "property": "the optical frequencies, with the atoms that move in each", "method": {"name": "lattice dynamics at Γ, starting from the crystal as relaxed in vdW-DF3-opt2", "program": "VASP 6.6.1", "run_in": "vdW-DF3-opt2", "as_run": ["VASP calculated the vibrations at Γ from displacements in vdW-DF3-opt2, for the relaxed crystal."], "in_general": "The harmonic frequencies at the zone centre of the primitive cell are calculated in the ground state's own method and magnetic order, for a metal or an insulator. They leave out the longitudinal shift, anharmonicity and the rest of the zone, so they can't show that a crystal is stable. Against 15 or more crystals' measurements, r²SCAN's and HSE06's highest frequency was typically 2 or 3% off, more if soft. Our DFT code gives the force constants, or VASP the forces on displaced atoms, from which our own scripts take them. The scripts impose the crystal's symmetry and the acoustic sum rule, and find the modes.", "caveats": ["Two forms have this group. This is α, of the Ti₄AlN₃ type, and β is calculated apart."]}, "notes": ["VASP calculated the vibrations at Γ from displacements in vdW-DF3-opt2, for the relaxed crystal."], "values": {"lowest_optical_vibration_at_Γ_in_cm⁻¹": 40, "highest_vibration_at_Γ_without_the_longitudinal_shift_in_cm⁻¹": 681}, "structure": {"cell": {"a": 3.125, "c": 24.145}, "sites": [["Ta", "4e", 0, 0, 0.1575], ["Ta", "4f", "1/3", "2/3", 0.0552], ["Al", "2c", "1/3", "2/3", 0.25], ["C", "2a", 0, 0, 0], ["C", "4f", "1/3", "2/3", 0.6081]], "relaxed_in": "vdW-DF3-opt2", "starting_structure": "a measured one from the Crystallography Open Database"}, "notes_on_the_results": {"notes": ["Optical vibrations at Γ in cm⁻¹, each with the element that has the largest share of its kinetic energy: 40 (×2, 95% Ta), 59 (95% Ta), 66 (×2, 91% Ta), 82 (×2, 97% Ta), 99 (91% Ta), 119 (×2, 93% Ta), 125 (×2, 96% Ta), 126 (×2, 99% Ta), 128 (98% Ta), 130 (×2, 100% Ta), 176 (×2, 90% Al), 176 (×2, 90% Al), 176 (95% Ta), 189 (100% Ta), 206 (98% Ta), 211 (100% Ta), 334 (92% Al), 335 (91% Al), 557 (×2, 97% C), 557 (×2, 97% C), 607 (95% C), 608 (95% C), 648 (×2, 98% C), 649 (98% C), 649 (97% C), 650 (×2, 97% C), 651 (×2, 98% C), 652 (×2, 97% C), 679 (100% C), 681 (100% C).", "Each element's frequency in cm⁻¹, if one of its atoms moved in every primitive cell, all in step, with the other atoms held, as a root mean square over sites and directions: Ta 149, Al 233 and C 621. That leaves out the forces between an atom and its own copies, the nearest 3.1 Å away, so an atom that moved alone could be far faster. The root mean square of all the frequencies at Γ, with the three acoustic ones as zero, is 403 cm⁻¹."]}, "run_times": {"this_calculation": ["VASP, vdW-DF3-opt2 forces in one displaced cell for Γ phonons, 12 runs (16 atoms, 512 k-points): 5.0 to 26 min each on 16 vCPUs, summing to 2.8 h."]}}